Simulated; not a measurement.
{"formula": "Cu5Sc5O13", "space_group": "P1", "property": "surface energy and band edges", "of": {"face": "(1 0 0)", "terminations": ["O, with Sc at 0.26 Å beneath it as cut", "CuO, with Sc at 0.44 Å beneath it as cut"]}, "method": {"name": "r²SCAN on a slab", "program": "dft"}, "notes": ["Those differ slightly, which adds to the error of any difference between the runs, and can by itself fail a check.", "The cut breaks 12.2 Sc–O (2.05 to 2.25 Å) and 4.1 Cu–O (1.85 to 1.91 Å) bonds per nm², for the two new faces together.", "The slab's two sides differ, so its energy and stress are their means, and any pair of numbers is in the order of the terminations.", "The slab is bare and stoichiometric. A learned potential (PET-OMat) chose its cut.", "The remaining notes are on the crystal's structure and ground state.", "r²SCAN can choose the wrong magnetic order, or give one to a crystal that really has none."], "caution": "Some of these results are doubtful; see the notes after them.", "values": {"mean_surface_energy_J_per_m2": null, "ionisation_energy_eV": null, "electron_affinity_eV": null}, "structure": {"cell": {"a": 5.748, "b": 5.948, "c": 8.702, "alpha": 71.32, "beta": 70.71, "gamma": 81.2}, "sites": [["Cu", "1a", 0, 0, 0], ["Cu", "1a", 0.16, 1.0007, 0.6283], ["Cu", "1a", 0.3537, 0.0085, 0.2411], ["Cu", "1a", 0.5577, 1, 0.8449], ["Cu", "1a", 0.7501, 0.0157, 0.4428], ["Sc", "1a", 0.0619, 0.5141, 0.3305], ["Sc", "1a", 0.2613, 0.4582, 0.9442], ["Sc", "1a", 0.4607, 0.5545, 0.524], ["Sc", "1a", 0.6643, 0.5118, 0.1282], ["Sc", "1a", 0.8616, 0.4602, 0.7379], ["O", "1a", 0.1625, 0.67, 0.7115], ["O", "1a", 0.1643, 0.3328, 0.5536], ["O", "1a", 0.2903, 0.0557, 0.0381], ["O", "1a", 0.3415, 0.3321, 0.1846], ["O", "1a", 0.3866, 0.6872, 0.2847], ["O", "1a", 0.4232, 0.9568, 0.446], ["O", "1a", 0.5272, 0.3358, 0.7482], ["O", "1a", 0.5726, 0.6648, 0.8963], ["O", "1a", 0.7424, 0.3426, 0.3713], ["O", "1a", 0.813, 0.6899, 0.4996], ["O", "1a", 0.8956, 0.0486, 0.8035], ["O", "1a", 0.9147, 0.3235, 0.979], ["O", "1a", 0.9911, 0.6703, 0.0928]], "relaxed_in": "r²SCAN", "starting_structure": "a calculated one from the Materials Project", "slab": {"atoms": 69, "thickness_A": 16.3, "surface_cell": {"a": 5.95, "b": 8.7, "gamma": 71.3}}}, "ground_state": {"method": "r²SCAN", "program": "dft", "energy_above_hull_meV_per_atom": 59, "magnetic_order": "ferrimagnetic"}, "notes_on_the_results": {"notes": ["As cut, the slab seems to have an electric field inside, from a polar cut or from charge that passes between its sides, and it wasn't relaxed. Another termination of this face needn't have one. Such a field tilts a slab's levels, and makes its energy depend on its thickness. So its figures are unreliable, and none is given as a value.", "The remaining notes are on the crystal's structure and ground state.", "Without a U, the gap in r²SCAN of a compound with moments on an open d shell can be several times too narrow."], "on_the_method": {"known_error": "None applies, since it gives no value."}}, "run_times": {"this_property": ["The learned potential PET-OMat, first guess at the structure, which DFT may not use (23 atoms): 13 s on 4 vCPUs (AMD EPYC).", "The learned potential PET-OMat, screening and relaxations of candidate slabs, 4 runs: from 3.4 min (at most 200 atoms, 3 faces) to 14 min (at most 96 atoms, 15 faces) on 16 vCPUs (AMD EPYC), summing to 25 min.", "r²SCAN single point, 28 runs (spin-polarised): from 40 s (46 atoms, 12 k-points, cell with vacuum) to 14 min (69 atoms, 70 k-points, cell with vacuum) on 16 vCPUs (AMD EPYC), summing to 2.6 h.", "r²SCAN single point, 4 runs (138 atoms, 35 k-points, spin-polarised, cell with vacuum): 12 to 20 min each on 32 vCPUs (AMD EPYC), summing to 58 min.", "r²SCAN relaxation in a fixed cell, 15 runs (spin-polarised, cell with vacuum): from 88 s (46 atoms, 12 k-points, 6 steps) to 21 min (69 atoms, 35 k-points, 11 steps) on 16 vCPUs (AMD EPYC), summing to 75 min.", "r²SCAN relaxation in a fixed cell, 2 runs (138 atoms, 20 k-points, spin-polarised, cell with vacuum): 10 min (5 steps) and 19 min (7 steps) on 32 vCPUs (AMD EPYC).", "r²SCAN single point with band energies, 2 runs (138 atoms, 35 k-points, bands at 17 k-points, spin-polarised, cell with vacuum): 14 to 23 min each on 32 vCPUs (AMD EPYC).", "r²SCAN single point with band energies, 3 runs (spin-polarised): from 23 s (23 atoms, 40 k-points, bands at 1 k-point) to 10 min (69 atoms, 70 k-points, bands at 29 k-points, cell with vacuum) on 16 vCPUs (AMD EPYC), summing to 11 min.", "HSE06 single point with band energies, 2 runs (23 atoms, 40 k-points, spin-polarised): 2.9 min (bands at 5 k-points) and 2.9 min (bands at 7 k-points) on 16 vCPUs (AMD EPYC).", "PBEsol+U single point, 2 runs (23 atoms, 12 k-points, spin-polarised): 18 to 26 s each on 4 vCPUs (AMD EPYC).", "PBEsol+U search for the lowest filling of the orbitals (23 atoms, 12 k-points, spin-polarised, light settings): 67 s on 4 vCPUs (AMD EPYC).", "HSE06 single point with band energies (23 atoms, 40 k-points, bands at 5 k-points, spin-polarised): 15 min on 16 vCPUs (AMD EPYC).", "HSE06 single point, 2 runs (92 atoms, 6 k-points, spin-polarised, cell with vacuum): 13 to 21 min each on 32 vCPUs.", "HSE06 single point, 3 runs (46 atoms, 12 k-points, spin-polarised, cell with vacuum): 7.9 to 9.7 min each on 16 vCPUs (AMD EPYC), summing to 26 min.", "Together these used 169 vCPU-hours.", "These runs were for 6 cuts of its faces together."]}}